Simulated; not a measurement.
{"formula": "C14H10N4S2", "space_group": "P2_1/c", "property": "electric field gradients and quadrupole couplings", "method": {"name": "r²SCAN+rVV10", "program": "dft", "known_error": "In our tests on 74 crystals, 83 quadrupole couplings of various elements lay typically 10% from the measured ones, and within 25% four times in five, though small ones can be far off."}, "notes": ["The gradients are for atoms at rest. Vzz is the tensor's principal value of largest size. A coupling is the size of eQVzz/h, for the isotope's tabulated quadrupole moment Q (Stone, IAEA, INDC(NDS)-0833, 2021). A site's number counts its element's sites in the structure's order.", "Our tests had no ²H, and no ¹⁴N in a molecule. Where water or a CH₃, NH₃ or NH₄ group turns, a measured coupling is an average, and can be far smaller.", "The remaining notes are on the crystal's structure and ground state.", "In a crystal of molecules, the gap in r²SCAN+rVV10 was typically 35 to 45% narrower than by G₀W₀ in our tests."], "caution": "Some of these results are doubtful; see the notes after them.", "values": {"sites": {"C1": {"Vzz_1e21_V_per_m2": -1.97, "asymmetry": 0.83}, "C2": {"Vzz_1e21_V_per_m2": 1.85, "asymmetry": 0.52}, "C3": {"Vzz_1e21_V_per_m2": 2.19, "asymmetry": 0.35}, "C4": {"Vzz_1e21_V_per_m2": 1.7, "asymmetry": 0.15}, "C5": {"Vzz_1e21_V_per_m2": 2.29, "asymmetry": 0.95}, "C6": {"Vzz_1e21_V_per_m2": -2.45, "asymmetry": 0.37}, "C7": {"Vzz_1e21_V_per_m2": -1.95, "asymmetry": 0.37}, "H1": {"Vzz_1e21_V_per_m2": 2.71, "asymmetry": 0.08, "isotope": "2H", "quadrupole_coupling_size_MHz": 0.187, "highest_NQR_line_MHz": 0.144}, "H2": {"Vzz_1e21_V_per_m2": 2.99, "asymmetry": 0.11, "isotope": "2H", "quadrupole_coupling_size_MHz": 0.207, "highest_NQR_line_MHz": 0.161}, "H3": {"Vzz_1e21_V_per_m2": 2.91, "asymmetry": 0.07, "isotope": "2H", "quadrupole_coupling_size_MHz": 0.201, "highest_NQR_line_MHz": 0.154}, "H4": {"Vzz_1e21_V_per_m2": 2.79, "asymmetry": 0.12, "isotope": "2H", "quadrupole_coupling_size_MHz": 0.193, "highest_NQR_line_MHz": 0.15}, "H5": {"Vzz_1e21_V_per_m2": 2.88, "asymmetry": 0.08, "isotope": "2H", "quadrupole_coupling_size_MHz": 0.199, "highest_NQR_line_MHz": 0.154}, "N1": {"Vzz_1e21_V_per_m2": -5.35, "asymmetry": 0.35, "Vzz_axis": "at 89° to its shortest bond (to C)", "isotope": "14N", "quadrupole_coupling_size_MHz": 2.64, "highest_NQR_line_MHz": 2.21}, "N2": {"Vzz_1e21_V_per_m2": -7.88, "asymmetry": 0.04, "Vzz_axis": "at 51° to its shortest bond (to C)", "isotope": "14N", "quadrupole_coupling_size_MHz": 3.89, "highest_NQR_line_MHz": 2.96}, "S": {"Vzz_1e21_V_per_m2": 17.7, "asymmetry": 0.78, "isotope": "33S", "quadrupole_coupling_size_MHz": 29.7, "highest_NQR_line_MHz": 16.3}}}, "structure": {"cell": {"a": 3.833, "b": 6.985, "c": 23.717, "beta": 102.99}, "sites": [["C", "4e", 0.012, 0.029, 0.4715], ["C", "4e", 0.0436, 0.5361, 0.1287], ["C", "4e", 0.1131, 0.2103, 0.3867], ["C", "4e", 0.0999, 0.0661, 0.5802], ["C", "4e", 0.2666, 0.5387, 0.3601], ["C", "4e", 0.2867, 0.192, 0.7972], ["C", "4e", 0.3631, 0.61, 0.3122], ["H", "4e", 0.1227, 0.4879, 0.1732], ["H", "4e", 0.2186, 0.605, 0.3987], ["H", "4e", 0.2295, 0.2046, 0.5833], ["H", "4e", 0.2773, 0.3349, 0.7795], ["H", "4e", 0.42, 0.7436, 0.8027], ["N", "4e", 0.2159, 0.1553, 0.8502], ["N", "4e", 0.3754, 0.465, 0.2733], ["S", "4e", 0.1936, 0.2499, 0.4604]], "relaxed_in": "r²SCAN+rVV10", "starting_structure": "a measured one from the Crystallography Open Database"}, "ground_state": {"method": "r²SCAN+rVV10", "program": "dft", "energy_above_hull_meV_per_atom": 264, "magnetic_order": "none"}, "notes_on_the_results": {"notes": ["By Löwdin's projections, N1's p orbital along the axis of Vzz holds 1.47 electrons, and the two across it 1.20 each on average; N2's p orbital along the axis of Vzz holds 1.57 electrons, and the two across it 1.17 each on average. These counts move charge from anions to cations, so they compare only between sites with like neighbours, and to about 0.03 electron. In our tests such counts followed large changes of a gradient, but not always those of about 10%.", "Where the asymmetry is near 1, Vzz's sign and axis say little.", "The remaining notes are on the crystal's structure and ground state.", "The crystal's relaxation moved far from the starting structure.", "Its volume ends 6% smaller and its cell's b ends 7% shorter than in the measured structure from which it began. The calculation leaves out thermal and zero-point expansion."]}, "run_times": {"this_property": ["r²SCAN+rVV10 single point with electric field gradients (60 atoms, 64 k-points): 26 s on 16 vCPUs (Intel Xeon).", "r²SCAN+rVV10 single point (60 atoms, 64 k-points): 32 s on 16 vCPUs (Intel Xeon).", "Together these used 15 vCPU-minutes."]}}